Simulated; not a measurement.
{"formula": "Ca3Sn2O7", "space_group": "Cmc2_1", "property": "Seebeck coefficient against doping and temperature", "of": {"carriers": "electrons"}, "method": {"name": "Boltzmann equation at a constant relaxation time, on HSE06's bands with spin–orbit coupling, as our own script fitted them to its levels and r²SCAN's", "program": "The DFT code and BoltzTraP2 26.3.1", "known_error": "In our only tests with gaps over 1 eV in r²SCAN, on three oxides and TiCoSb, whose gaps reach 2.2 eV, it fell short of all 14 measured coefficients, typically by a third."}, "notes": ["BoltzTraP2 interpolated the bands from 70 k-points that symmetry leaves distinct, and misses further points near the edges by about 4 meV.", "Each mass is that of one parabolic band with as many electrons and the same conductivity or Seebeck coefficient.", "The values without an axis are for grains of all orientations side by side.", "While one sign of carrier conducts, the coefficient depends on how the relaxation time changes with energy, and not on its length. The second set of values has scattering in proportion to the density of states, which in doped crystals missed measurements by more, nearly always falling short, and sometimes had the wrong sign.", "The highest power factor is sought among the dopings of 10¹⁷ to 10²¹ per cm³ that give the coefficient the carriers' own sign, and leave the Fermi level within 0.5 eV of the gap.", "Doping only moves the Fermi level in the static crystal's bands, which is crude at 10²¹ per cm³. Phonon drag and polarons are left out, and whether the crystal can be so doped or so heated isn't calculated.", "The remaining notes are on the crystal's structure and ground state.", "The gap in r²SCAN is typically 20 to 30% too narrow, by our tests."], "caution": "Some of these results are doubtful; see the notes after them.", "structure": {"cell": {"a": 19.661, "b": 5.561, "c": 5.72}, "sites": [["Ca", "4a", 0, 0.2362, 0], ["Ca", "8b", 0.1916, 0.2416, 0.1119], ["Sn", "8b", 0.1003, 0.2512, 0.555], ["O", "4a", 0, 0.3542, 0.5934], ["O", "8b", 0.0783, 0.0521, 0.255], ["O", "8b", 0.1212, 0.4483, 0.8524], ["O", "8b", 0.2003, 0.16, 0.5185]], "relaxed_in": "r²SCAN", "starting_structure": "a calculated one from the Materials Project"}, "values": {"net_doping_per_cm3": [1e+18, 1e+19, 1e+20, 1e+21], "seebeck_coefficient_microvolt_per_K": {"300 K": [-385, -196, -60, null], "600 K": [-476, -281, -112, null], "900 K": [-530, -333, -152, null]}, "seebeck_coefficient_with_scattering_by_density_of_states_microvolt_per_K": {"300 K": [-334, -153, -35, null], "600 K": [-424, -231, -71, null], "900 K": [-475, -280, -104, null]}, "seebeck_coefficient_by_axis_microvolt_per_K": {"a": {"300 K": [-382, -193, -56, null], "600 K": [-468, -273, -99, null], "900 K": [-512, -315, -128, null]}, "b": {"300 K": [-385, -197, -62, null], "600 K": [-478, -284, -116, null], "900 K": [-535, -338, -159, null]}, "c": {"300 K": [-386, -197, -62, null], "600 K": [-478, -284, -117, null], "900 K": [-536, -339, -160, null]}}, "conductivity_over_relaxation_time_1e18_per_ohm_m_s": {"300 K": [0.065, 0.64, 6.0, null], "600 K": [0.062, 0.62, 5.8, null], "900 K": [0.059, 0.59, 5.6, null]}, "conductivity_over_relaxation_time_by_axis_1e18_per_ohm_m_s": {"a": {"300 K": [0.052, 0.51, 4.5, null], "600 K": [0.048, 0.48, 4.2, null], "900 K": [0.043, 0.43, 3.8, null]}, "b": {"300 K": [0.068, 0.67, 6.4, null], "600 K": [0.066, 0.66, 6.3, null], "900 K": [0.064, 0.64, 6.2, null]}, "c": {"300 K": [0.074, 0.74, 7.0, null], "600 K": [0.072, 0.72, 6.9, null], "900 K": [0.07, 0.7, 6.8, null]}}, "fermi_level_above_the_conduction_band_bottom_eV": {"300 K": [-0.05, 0.02, 0.17, null], "600 K": [-0.16, -0.03, 0.16, null], "900 K": [-0.29, -0.1, 0.13, null]}, "conductivity_mass_in_electron_masses": {"300 K": [0.44, 0.44, 0.47, null], "600 K": [0.45, 0.46, 0.49, null], "900 K": [0.48, 0.48, 0.51, null]}, "seebeck_mass_in_electron_masses": {"300 K": [0.43, 0.43, 0.44, null], "600 K": [0.44, 0.44, 0.45, null], "900 K": [0.44, 0.44, 0.45, null]}, "highest_power_factor_over_relaxation_time_1e10_W_per_m_K2_s": {"300 K": 2.7, "600 K": 7.5, "900 K": 13}, "doping_at_that_power_factor_per_cm3": {"300 K": 3e+19, "600 K": 7e+19, "900 K": 1e+20}, "seebeck_coefficient_at_that_power_factor_microvolt_per_K": {"300 K": -131, "600 K": -136, "900 K": -142}, "gap_of_these_bands_eV": 4.45}, "ground_state": {"method": "r²SCAN", "program": "dft", "energy_above_hull_meV_per_atom": 25, "magnetic_order": "none"}, "notes_on_the_results": {"notes": ["The bands are r²SCAN's, corrected by a fit to HSE06's own levels at 36 k-points. Near the edges the fit misses a point that is left out of it by about 7 meV, on average.", "The bands have a gap of 4.45 eV, against a gap of 3.50 eV in r²SCAN with spin–orbit coupling.", "Within 0.3 eV of their bottom, the conduction bands have minima at Γ (one valley). Near the valence band's top the fit misses one of HSE06's own levels by 49 meV.", "A null Seebeck coefficient at one doping is where the Fermi level would lie over 0.5 eV beyond the gap, which wasn't calculated.", "The remaining notes are on the crystal's structure and ground state.", "Learned potentials relaxed some other structures of this formula and put them higher, and DFT didn't calculate them, so one may still be lower."]}, "run_times": {"this_property": ["r²SCAN+SOC single point with band energies, 4 runs (24 atoms, 36 k-points): from 23 s (bands at 6 k-points) to 79 s (bands at 64 k-points) on 16 vCPUs (AMD EPYC), summing to 2.9 min.", "Gaussian-process model of a hybrid's correction to the bands, 3 runs: 1 to 2 s each on 4 vCPUs (AMD EPYC), summing to 5 s.", "HSE06+SOC single point with band energies, 4 runs (24 atoms, 15 k-points, light settings): from 89 s (bands at 6 k-points) to 1.8 min (bands at 9 k-points) on 32 vCPUs (AMD EPYC), summing to 6.7 min.", "BoltzTraP2, band interpolation and Boltzmann transport (24 atoms, 48 bands, 70 irreducible k-points): 11 s on 4 vCPUs (AMD EPYC).", "BoltzTraP2, band interpolation and search for valleys (24 atoms, 48 bands, 70 irreducible k-points): 4 s on 4 vCPUs (AMD EPYC).", "Together these used 4.4 vCPU-hours."]}}